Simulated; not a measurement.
{"formula": "BaPbCr2O8", "space_group": "C2/m", "property": "relaxed structure and formation energy", "method": {"name": "r²SCAN", "program": "dft", "known_error": "On oxides and halides in our tests, it missed measured formation enthalpies by 0.07 eV per atom and volumes by 1% on average. Its competing phases and elements may have used any of our builds. Put on one zero, their energies agreed within 0.13 meV per atom in nine of ten, but about one magnetic run in fifty ended in another state."}, "notes": ["The values with spin–orbit coupling rest on a further run, with no atom moved. All the others leave it out. In our tests on four compounds of Pb, formation energies lay 0.12 eV per atom below measured enthalpies on average without the coupling, and 0.03 below with it.", "The hull is built from a list of measured and predicted phases of these elements, in the same method. Most of those were relaxed by a learned potential and then loosely by DFT, which in a few left the potential's cell as it was.", "In our tests the cohesive energies of 22 transition metals missed by 0.4 eV per atom on average, and a compound carries its elements' errors in proportion.", "Without spin–orbit coupling, which lowers free atoms of Tl, Pb, Bi and Po, the cohesive energy is too high.", "A label such as O1 counts that element's sites, in the structure's order.", "The formation energy is relative to bcc Ba, fcc Pb, antiferromagnetic bcc Cr and O₂ molecules.", "Our list of phases has no other structure of this formula, so none was compared.", "The gap in r²SCAN is typically 20 to 30% too narrow, by our tests."], "structure": {"cell": {"a": 8.471, "b": 5.712, "c": 8.536, "beta": 92.68}, "sites": [["Ba", "2a", 0, 0, 0], ["Pb", "2c", 0, 0, 0.5], ["Cr", "4i", 0.4022, 0, 0.7405], ["O", "4i", 0.2863, 0, 0.5832], ["O", "4i", 0.3089, 0, 0.904], ["O", "8j", 0.0128, 0.2617, 0.7375]], "relaxed_in": "r²SCAN", "before_relaxation": {"source": "a calculated one from the Open Quantum Materials Database", "space_group": "C2/m", "cell": {"a": 8.443, "b": 5.681, "c": 8.461, "beta": 93.39}, "sites": [["Ba", "2a", 0, 0, 0], ["Pb", "2c", 0, 0, 0.5], ["Cr", "4i", 0.3997, 0, 0.7375], ["O", "4i", 0.2865, 0, 0.5721], ["O", "4i", 0.3032, 0, 0.9026], ["O", "8j", 0.013, 0.2589, 0.7376]]}}, "values": {"formation_energy_eV_per_atom": -2.12, "energy_above_hull_meV_per_atom": 55, "cohesive_energy_eV_per_atom": 5.0, "band_gap_eV": 2.44, "gap_is_direct": false, "least_direct_gap_eV": 2.62, "density_g_per_cm3": 4.64, "volume_Å3_per_atom": 17.19, "magnetic_order": "none", "formation_energy_with_spin_orbit_eV_per_atom": -2.089, "band_gap_with_spin_orbit_eV": 2.37, "least_direct_gap_with_spin_orbit_eV": 2.55, "dimensions_of_bonding": 3, "is_polar": false, "nearest_neighbours_Å": {"Cr–O": 1.63, "Pb–O": 2.5, "Ba–O": 2.7}, "neighbours": {"Ba": "10 O (4 at 2.70, 2 at 2.78 and 4 at 3.36 Å)", "Pb": "6 O (2 at 2.50 and 4 at 2.52 Å)", "Cr": "4 O (1 at 1.63, 1 at 1.64 and 2 at 1.65 Å) [CrO₄ tetrahedron, angles 108 to 114°]", "O1": "1 Cr at 1.63 Å and 1 Pb at 2.50 Å (Cr–O–Pb 141°)", "O2": "1 Cr at 1.64 Å and 3 Ba (1 at 2.78 and 2 at 3.36 Å)", "O3": "1 Cr at 1.65 Å, 1 Pb at 2.52 Å and 1 Ba at 2.70 Å"}, "shortest_distances_of_other_pairs_Å": {"Pb–Cr": 3.64, "Ba–Cr": 3.68}, "lowest_mixture_of_other_formulas": [{"formula": "BaCrO4", "space_group": "Pnma", "share_of_atoms": 0.5, "formation_energy_eV_per_atom": -2.583, "structure_is_from": "the Materials Project"}, {"formula": "PbCrO4", "space_group": "P2_1/c", "share_of_atoms": 0.5, "formation_energy_eV_per_atom": -1.765, "structure_is_from": "the Materials Project"}], "energy_above_that_mixture_meV_per_atom": 55}, "notes_on_the_results": {"notes": ["DFT reaches this structure both by itself and after a learned potential has taken the relaxation's first steps. No distortion of lower symmetry was looked for, except any that an order of spins or orbitals brings, so the crystal may be unstable against one.", "Through its 10 O, Ba shares edges with 6 Ba, 2 Pb and 4 Cr, and corners with 2 Cr. Through its 6 O, Pb shares edges with 2 Ba, and corners with 6 Cr. Through its 4 O, Cr shares edges with 2 Ba, and corners with 1 Ba and 3 Pb.", "No moments survive from a start with parallel spins.", "The band gap is indirect, from Γ to the zone-boundary point k = (1, 0, 0). The least direct gap lies at a point near k = (0.67, 0, −0.25). Here k is in the reciprocal axes of the conventional cell."]}, "run_times": {"relaxation_and_ground_state": ["The learned potential PET-OMat, first guess at the structure, which DFT may not use (12 atoms): 9 s on 4 vCPUs (AMD EPYC).", "r²SCAN single point, 3 runs (12 atoms): from 12 s (30 k-points) to 17 s (48 k-points, spin-polarised) on 4 vCPUs (Intel Xeon), summing to 45 s.", "r²SCAN single point (12 atoms, 243 k-points): 7 s on 16 vCPUs (Intel Xeon).", "r²SCAN relaxation, 3 runs (12 atoms): from 17 s (48 k-points, 2 steps) to 30 s (48 k-points, 7 steps) on 4 vCPUs (Intel Xeon), summing to 66 s.", "r²SCAN single point with band energies (12 atoms, 48 k-points, bands at 80 k-points): 11 s on 16 vCPUs (Intel Xeon).", "r²SCAN single point with band energies (12 atoms, 48 k-points, bands at 38 k-points): 20 s on 4 vCPUs (Intel Xeon).", "r²SCAN+SOC single point with band energies (12 atoms, 30 k-points, bands at 13 k-points): 13 s on 16 vCPUs (Intel Xeon).", "Together these used 18 vCPU-minutes."]}}